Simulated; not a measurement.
{"fragment": "CH3CHCH3", "formula": "C3H7", "face": "Ni₂Al₃(10-11)", "about": "Part of a network of reactions for the thermal atomic layer deposition of Ni2Al3 on itself. The slab was cut from the crystal at rev-vdW-DF2's lattice (a = 4.023, c = 4.895 Å), and is 8.5 Å thick, with its lowest 56% of atoms held and Al outermost. In rev-vdW-DF2 it had the lowest surface energy of 27 endings of 9 low-index faces that aren't polar, each in its smallest cell, at chemical potentials midway between those of the film's equilibria with its two neighbouring solids. In rev-vdW-DF2's tests of this slab with Cl, CO and an adatom, a finer k-mesh than the energies' moved an energy of adsorption by up to 0.01 eV (0.9%), a wider cell (where the site was the same) by 0.01 eV (0.9%), and more held layers by 0.04 eV (2.9%), where the percentages are of those energies' mean size.", "method": "Plane-wave PAW DFT. rev-vdW-DF2 made the structures and vibrations, from starts that learned potentials proposed, and r²SCAN+rVV10, optB88-vdW and RPBE are single points on those structures. optB88-vdW is close kin to rev-vdW-DF2, so their agreement shows little, and RPBE has no dispersion, so it binds large fragments too weakly. A star marks what is adsorbed. Each fragment is alone in its cell on a clean face, where a film that grows is crowded and rough. Energies are electronic, with no zero-point energy unless they say so. The slab is Al60Ni30, with its lowest 50 atoms held, in a cell of 1.21 nm² by 25 Å, with a dipole correction. Its k-mesh is 2×2 shifted for structures and 3×3 for energies, which are extrapolated from a Gaussian smearing of 0.2 eV. Each energy had a search for lower electronic states. rev-vdW-DF2's also tested for a magnet, and the other methods have spin only where it found one. Free molecules and solids were relaxed in rev-vdW-DF2 too, in cells and meshes of their own, and each method has one cutoff for them and the slab. Atoms count as bonded within 1.22 times the sum of their covalent radii plus 0.1 Å, and hollows of different stacking aren't told apart. Wavenumbers are with the slab held still, so by the reduced mass the stretch of a bond to one of its atoms is too low, by up to about half where that atom is much the lighter.", "search": "The learned potential PET-MAD relaxed 112 starts, which were made by docking it at random sites. It then tried 64 changes to the lowest. Another learned potential relaxed 144 more starts. DFT relaxed 5 of the proposed structures.", "known_errors": ["Against 9 binding energies of H, O and small molecules on Ru, Rh and Ir, derived from measurements, the mean absolute error was 0.33 eV (29% of the mean size) in rev-vdW-DF2, 0.49 (43%) in r²SCAN+rVV10, 0.33 (29%) in optB88-vdW and 0.29 (25%) in RPBE. In rev-vdW-DF2, all of them were too strong. RPBE's error is mostly that of NH₃ and two alkanes, which it binds too weakly or not at all. In rev-vdW-DF2, 7 differences between them of over 0.2 eV (0.61 on average) were 25% off, and 100% had the right sign. So rev-vdW-DF2 missed our pass mark (0.2 eV and 25%, with differences under 50% off and 85% right in sign). Trends between faces are barely tested. No measured case had a halogen, a precursor or a large ligand, or was on Mo or a compound.", "A random 75 early fragments were searched again, about three times as hard and from another seed. In rev-vdW-DF2 that found a state over 0.1 eV lower (3% of a mean formation energy) in 6 of them, by at most 0.8 eV. The larger ones among them had had about 50 to 65 starts on PET-MAD, where later ones have 112."], "first_starts_that_became_something_else_on_PET-MAD": {"CH3CHCH2* + H*": 5}, "formation_energy_eV": {"reaction": "3 CH4(g) → CH3CHCH3* + 2.5 H2(g)", "rev-vdW-DF2": 1.05, "r²SCAN+rVV10": 1.22, "optB88-vdW": 0.98, "RPBE": 1.95, "range": "0.97 eV, 75% of their mean size (0.24 eV without RPBE)", "signs": "agree"}, "in_rev-vdW-DF2": {"bonded": "C to 1 Al", "bonds_to_the_slab_Å": {"C5–Al(s)": [2.04]}, "own_bonds_Å": {"C1–C5": 1.53, "C5–C7": 1.53}, "bader_charge_e": -0.76, "bader_charges_e": {"C1": 0.01, "C5": -0.56, "C7": 0.01}, "work_function_eV": {"clean": 3.87, "with_it": 3.82}, "largest_move_of_a_slab_atom_Å": 0.37, "poses_and_their_eV_above_it_on_the_structures_mesh": [["C to 1 Al", 0.0], ["C to 1 Al", 0.03]], "structure_Å": "C1 0.00 0.00 2.82; H2 -0.49 -0.92 2.45; H3 1.06 -0.03 2.53; H4 -0.03 -0.08 3.93; C5 -0.71 1.25 2.32; H6 -0.17 2.14 2.70; C7 -2.15 1.31 2.84; H8 -2.75 0.46 2.46; H9 -2.19 1.24 3.94; H10 -2.66 2.24 2.55; Al(s) -0.61 1.44 0.28"}, "run_times": ["a search for a fragment's poses with the learned potential PET-MAD (100 atoms): 524 s on 16 vCPUs (AMD EPYC).", "relaxations with a learned potential, and not DFT (100 atoms): 26 s on one shared H100.", "rev-vdW-DF2 relaxation of a slab, 6 runs (90 to 100 atoms): 31 to 435 s each on 16 vCPUs (AMD EPYC, Intel Xeon).", "rev-vdW-DF2 single point on a slab, with a search for lower electronic states, 3 runs (90 to 100 atoms): 43 to 982 s each on 16 vCPUs (Intel Xeon).", "r²SCAN+rVV10 single point on a slab, with a search for lower electronic states, 2 runs (90 to 100 atoms): 135 to 159 s each on 16 vCPUs (AMD EPYC).", "optB88-vdW single point on a slab, with a search for lower electronic states, 2 runs (90 to 100 atoms): 32 to 70 s each on 16 vCPUs (AMD EPYC).", "RPBE single point on a slab, with a search for lower electronic states, 2 runs (90 to 100 atoms): 30 to 42 s each on 16 vCPUs (AMD EPYC).", "rev-vdW-DF2 force constants of an adsorbate by finite differences in the DFT code, 2 runs (100 atoms): 464 to 505 s each on 16 vCPUs (AMD EPYC)."]}